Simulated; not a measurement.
{"formula": "SrCa3Pb2Te6", "space_group": "C2/m", "property": "relaxed structure and formation energy", "method": {"name": "r²SCAN+rVV10", "program": "dft"}, "notes": ["A learned potential took the relaxation's first steps, and DFT finished it. No distortion of lower symmetry was looked for, except any that an order of spins or orbitals brings, so the crystal may be unstable against one.", "The values with spin–orbit coupling rest on a further run, with no atom moved. All the others leave it out. In our tests on four compounds of Pb, formation energies lay 0.12 eV per atom below measured enthalpies on average without the coupling, and 0.03 below with it.", "The hull is built from a list of measured and predicted phases of these elements, in the same method. Most of those were relaxed by a learned potential and then loosely by DFT, which in a few left the potential's cell as it was.", "Without spin–orbit coupling, which lowers free atoms of Tl, Pb, Bi and Po, the cohesive energy is too high.", "A label such as Ca1 counts that element's sites, in the structure's order.", "Our list of phases has no other structure of this formula, so none was compared.", "The gap in r²SCAN+rVV10 is typically 20 to 30% too narrow, by our tests.", "With spin–orbit coupling a gap in r²SCAN+rVV10 is usually too narrow, so it needn't be nearer the real one than the gap without."], "structure": {"cell": {"a": 7.898, "b": 13.683, "c": 7.94, "beta": 109.36}, "sites": [["Sr", "2a", 0, 0, 0], ["Ca", "2d", 0, 0.5, 0.5], ["Ca", "4h", 0, 0.1671, 0.5], ["Pb", "4g", 0, 0.3334, 0], ["Te", "4i", 0.25, 0, 0.7396], ["Te", "8j", 0.2453, 0.3316, 0.7405]], "relaxed_in": "r²SCAN+rVV10", "before_relaxation": {"source": "a calculated one from the Alexandria database", "space_group": "C2/m", "cell": {"a": 7.969, "b": 13.802, "c": 8.001, "beta": 109.39}, "sites": [["Sr", "2a", 0, 0, 0], ["Ca", "2d", 0, 0.5, 0.5], ["Ca", "4h", 0, 0.1678, 0.5], ["Pb", "4g", 0, 0.3335, 0], ["Te", "4i", 0.2493, 0, 0.7384], ["Te", "8j", 0.2452, 0.3316, 0.7403]]}}, "values": {"formation_energy_eV_per_atom": -1.447, "energy_above_hull_meV_per_atom": 20, "cohesive_energy_eV_per_atom": 3.93, "band_gap_eV": 2.41, "gap_is_direct": false, "least_direct_gap_eV": 2.61, "density_g_per_cm3": 5.69, "volume_Å3_per_atom": 33.73, "magnetic_order": "none", "formation_energy_with_spin_orbit_eV_per_atom": -1.406, "band_gap_with_spin_orbit_eV": 1.84, "least_direct_gap_with_spin_orbit_eV": 1.84, "dimensions_of_bonding": 3, "is_polar": false, "nearest_neighbours_Å": {"Ca–Te": 3.16, "Pb–Te": 3.26, "Sr–Te": 3.29}, "neighbours": {"Sr": "6 Te (4 at 3.29 and 2 at 3.30 Å) [SrTe₆ octahedron]", "Ca1": "6 Te (2 at 3.16 and 4 at 3.20 Å) [CaTe₆ octahedron]", "Ca2": "6 Te (2 at 3.16 and 4 at 3.20 Å) [CaTe₆ octahedron]", "Pb": "6 Te (4 at 3.26 and 2 at 3.27 Å) [PbTe₆ octahedron]", "Te1": "3 Ca (1 at 3.16 and 2 at 3.20 Å), 2 Pb at 3.27 Å and 1 Sr at 3.30 Å", "Te2": "3 Ca (1 at 3.16 and 2 at 3.20 Å), 2 Pb at 3.26 Å and 1 Sr at 3.29 Å"}, "lowest_mixture_of_other_formulas": [{"formula": "CaTe", "space_group": "Fm-3m", "share_of_atoms": 0.5, "formation_energy_eV_per_atom": -1.927, "structure_is_from": "the Materials Project"}, {"formula": "PbTe", "space_group": "Fm-3m", "share_of_atoms": 0.333, "formation_energy_eV_per_atom": -0.489, "structure_is_from": "the Materials Project"}, {"formula": "SrTe", "space_group": "Fm-3m", "share_of_atoms": 0.167, "formation_energy_eV_per_atom": -2.04, "structure_is_from": "the Materials Project"}], "energy_above_that_mixture_meV_per_atom": 20}, "notes_on_the_results": {"notes": ["Through its 6 Te, Sr shares edges with 6 Ca and 6 Pb, and corners with 6 Ca. Through its 6 Te, each Ca shares edges with 2 Sr, 6 Ca and 4 Pb, and corners with 2 Sr and 4 Pb. Through its 6 Te, Pb shares edges with 3 Sr, 6 Ca and 3 Pb, and corners with 6 Ca.", "The formation energy is relative to fcc Sr (ferromagnetic in r²SCAN+rVV10, unlike the real metal; the moments lower that metal by about 8 meV per Sr atom), fcc Ca, fcc Pb and trigonal Te.", "No moments survive from a start with parallel spins.", "The band gap is indirect, from a point near k = (0.07, 0, 0.39) to the zone-boundary point k = (0, 1, 0). The least direct gap lies at the zone-boundary point k = (0, 0, 0.5). Here k is in the reciprocal axes of the conventional cell."], "on_the_method": {"known_error": "On compounds with a large volume per atom in our tests, it missed measured formation enthalpies by 0.06 eV per atom and volumes by 1.7% on average. Its competing phases and elements may have used any of our builds. Put on one zero, their energies agreed within 0.13 meV per atom in nine of ten, but about one magnetic run in fifty ended in another state."}}, "run_times": {"relaxation_and_ground_state": ["The learned potential PET-MAD, first guess at the structure, which DFT may not use (12 atoms): 11 s on 4 vCPUs (AMD EPYC).", "r²SCAN+rVV10 single point, 2 runs (12 atoms, 3×3×3 k-mesh): 17 s and 36 s (spin-polarised) on 4 vCPUs (Intel Xeon).", "r²SCAN+rVV10 single point (12 atoms, 96 k-points): 16 s on 16 vCPUs (Intel Xeon).", "r²SCAN+rVV10 relaxation (12 atoms, 3×3×3 k-mesh, 4 steps): 11 s on 16 vCPUs (Intel Xeon).", "r²SCAN+rVV10 single point with band energies, 2 runs (12 atoms, 3×3×3 k-mesh): 14 s (bands at 80 k-points) and 14 s (bands at 56 k-points) on 16 vCPUs (Intel Xeon).", "r²SCAN+rVV10+SOC single point with band energies, 2 runs (12 atoms, 3×3×3 k-mesh): 18 s (bands at 12 k-points) and 33 s (with a search for the band edges over many further k-points) on 16 vCPUs (Intel Xeon).", "Together these used 33 vCPU-minutes."]}}